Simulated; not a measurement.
{"formula": "YPt2Si2", "space_group": "I4/mmm", "property": "Bader charges", "method": {"name": "r²SCAN, with Bader's analysis of the density", "program": "our DFT code", "known_error": "In our tests on over 100 crystals, our DFT code's and VASP's mean charges of an element differed by 0.01 e in the median, and by about 0.3 e at most, in perchlorates, where our DFT code's match a calculation with all the electrons."}, "notes": ["A Bader charge is not an oxidation state: in a salt it's usually smaller, and in an alloy it also counts how the atoms share the space.", "Our own script averages the atoms' charges, and gives any maximum of the density on a bond between two like atoms of a non-metal or metalloid to those atoms.", "Electrons between the atoms, as in an electride, count as an atom's unless the density has a maximum there.", "The values leave out spin–orbit coupling.", "The remaining notes are on the crystal's structure and ground state.", "A real form can lie above another if it is made at high pressure or temperature. DFT can also misrank two forms, as r²SCAN puts rutile above anatase, and hcp Co above bcc."], "caution": "The crystal's structure or ground state is in some doubt; see the notes after the results.", "structure": {"cell": {"a": 4.172, "c": 9.828}, "sites": [["Y", "2a", 0, 0, 0], ["Pt", "4d", 0, 0.5, 0.25], ["Si", "4e", 0, 0, 0.3814]], "relaxed_in": "r²SCAN", "starting_structure": "a calculated one from the Materials Project"}, "values": {"mean_charges_e": {"Y": 1.8, "Pt": -1.37, "Si": 0.47}, "mean_basin_volumes_Å3": {"Y": 14.8, "Pt": 21.8, "Si": 13.6}}, "ground_state": {"method": "r²SCAN", "program": "our DFT code", "energy_above_hull_meV_per_atom": 73, "magnetic_order": "none"}, "notes_on_the_results": {"notes": ["The remaining notes are on the crystal's structure and ground state.", "The crystal lies 73 meV per atom above another structure of this formula, one from the Materials Project in space group P4/nmm."]}, "run_times": {"this_property": ["Our DFT code, r²SCAN single point with Bader charges (5 atoms, 1,125 k-points): 18 s on 4 vCPUs (AMD EPYC)."]}}